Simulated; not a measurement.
{"formula": "SrNiRhGe2", "space_group": "I-4m2", "property": "plasma frequency and Fermi velocity", "method": {"name": "r²SCAN", "program": "The DFT code and BoltzTraP2 26.3.1", "known_error": "In our tests on 28 metals, its plasma frequencies missed the measured ones by 13% in the median and were mostly too high, most of all in the magnets Fe and FeSn, at 1.7 and 2.6 times the measured."}, "notes": ["BoltzTraP2 interpolated the bands from 702 irreducible k-points. The sums over the Fermi surface are at 300 K, without spin–orbit coupling. The plasma frequency is Drude's, unscreened. All electrons are taken to have one mean free path λ, which isn't calculated. Correlations that make electrons heavier are left out.", "These are the figures of the magnetic order that is given, and can change much with that order."], "caution": "The crystal's structure or ground state is in some doubt; see the notes after the results.", "structure": {"cell": {"a": 4.142, "c": 10.789}, "sites": [["Sr", "2a", 0, 0, 0], ["Ni", "2c", 0, 0.5, 0.25], ["Rh", "2d", 0, 0.5, 0.75], ["Ge", "4e", 0, 0, 0.3657]], "relaxed_in": "r²SCAN", "starting_structure": "a calculated one from the Open Quantum Materials Database"}, "values": {"plasma_frequency_eV": 4.12, "rms_fermi_velocity_1e5_m_per_s": 4.86, "resistivity_times_mean_free_path_1e-16_ohm_m2": 15.0, "lowest_plasma_frequency_eV": 4.05, "highest_plasma_frequency_eV": 4.15, "resistivity_times_mean_free_path_along_best_axis_1e-16_ohm_m2": 13.6, "resistivity_times_mean_free_path_along_worst_axis_1e-16_ohm_m2": 18.7}, "ground_state": {"method": "r²SCAN", "program": "dft", "energy_above_hull_meV_per_atom": 47, "magnetic_order": "antiferromagnetic", "kind_of_order_is_decided_in_this_method": false}, "notes_on_the_results": {"notes": ["The plasma frequency is 4.15 eV in the ab plane and 4.05 along c, with a root mean square of 4.12. On their own k-mesh, these sums have 0.51 states per eV and atom at the Fermi level.", "The resistivity times λ is 13.6 × 10⁻¹⁶ Ω m² in the ab plane and 18.7 along c, with a harmonic mean of 15.0.", "The remaining notes are on the crystal's structure and ground state.", "The magnetic order is undecided, since the lowest states are too close to rank with confidence. DFT often gives a metal weak moments that the real one lacks, so this one's may not be real."]}, "run_times": {"this_property": ["r²SCAN single point with band energies, 8 runs (10 atoms, 486 k-points, spin-polarised): from 27 s (bands at 50 k-points) to 1.9 min (bands at 320 k-points) on 16 vCPUs, summing to 7.8 min.", "BoltzTraP2, band interpolation and Boltzmann transport, 4 runs (10 atoms, 14 bands): from 7 s (276 irreducible k-points) to 11 s (50 irreducible k-points) on 4 vCPUs (Intel Xeon), summing to 36 s.", "Together these used 2.1 vCPU-hours."]}}